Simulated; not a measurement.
{"formula": "ThZrN2Te", "space_group": "P2_1/m", "property": "spin–orbit splittings at the band edges", "method": {"name": "r²SCAN with spin–orbit coupling", "program": "dft", "known_error": "In our tests on 11 semiconductors with no atom heavier than tellurium, r²SCAN's split-off energies were typically 5% under the measured ones (in Carrier and Wei, arXiv:cond-mat/0403409), while its gaps are usually too narrow, and its spin splittings have had only one test against measurement (Sakano et al., arXiv:1205.3005)."}, "notes": ["The bands, and so the gap, were made self-consistent with spin–orbit coupling, with no atom moved.", "The crystal has an inversion, which with time reversal keeps every level twofold, so no band's spins are split.", "Coordinates of k are in the reciprocal axes of the conventional cell.", "The remaining notes are on the crystal's structure and ground state.", "The gap in r²SCAN is typically 20 to 30% too narrow, by our tests."], "structure": {"cell": {"a": 7.006, "b": 4.138, "c": 7.777, "beta": 110.31}, "sites": [["Th", "2e", 0.176, 0.25, 0.4299], ["Zr", "2e", 0.1317, 0.25, 0.9205], ["N", "2e", 0.9855, 0.25, 0.6298], ["N", "2e", 0.9818, 0.25, 0.1095], ["Te", "2e", 0.5329, 0.25, 0.2356]], "relaxed_in": "r²SCAN", "starting_structure": "a calculated one from the Alexandria database"}, "values": {"r²SCAN_gap_without_the_coupling_eV": 1.45, "r²SCAN_gap_with_the_coupling_eV": 1.43, "valence_top_at": "zone-boundary point k = (0.5, 0, −0.5)", "conduction_bottom_at": "near k = (0.5, 0.46, −0.5)", "valence_spin_splitting_meV": 0, "valence_spin_splitting_coefficient_α_eV_Å": 0, "conduction_spin_splitting_meV": 0, "conduction_spin_splitting_coefficient_α_eV_Å": 0}, "ground_state": {"method": "r²SCAN", "program": "dft", "energy_above_hull_meV_per_atom": 14, "magnetic_order": "none"}, "notes_on_the_results": {"notes": ["Without the coupling, neither edge is a threefold level that lies clear of the other bands, so no split-off energy is given."]}, "run_times": {"this_property": ["r²SCAN+SOC single point with band energies (10 atoms, 50 k-points, with a search for the band edges over many further k-points): 13 s on 16 vCPUs (Intel Xeon)."]}}